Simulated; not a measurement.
{"formula": "PdCu2Al4", "space_group": "I4/mmm", "property": "relaxed structure and formation energy", "method": {"name": "r²SCAN", "program": "dft", "known_error": "On alloys and other crystals with few anions or none in our tests, it missed measured formation enthalpies by 0.05 eV per atom and volumes by 1.5% on average. Its competing phases and elements may have used any of our builds. Put on one zero, their energies agreed within 0.13 meV per atom in nine of ten, but about one magnetic run in fifty ended in another state."}, "notes": ["A learned potential took the relaxation's first steps, and DFT finished it. No distortion of lower symmetry was looked for, except any that an order of spins or orbitals brings, so the crystal may be unstable against one.", "The hull is built from a list of measured and predicted phases of these elements, in the same method. Most of those were relaxed by a learned potential and then loosely by DFT, which in a few left the potential's cell as it was.", "In our tests the cohesive energies of 22 transition metals missed by 0.4 eV per atom on average, and a compound carries its elements' errors in proportion.", "The states at the Fermi level are averaged over about 0.1 eV.", "The formation energy is relative to fcc Pd (ferromagnetic in r²SCAN, unlike the real metal; the moments lower that metal by about 10 meV per Pd atom), fcc Cu and fcc Al.", "Our list of phases has no other structure of this formula, so none was compared."], "structure": {"cell": {"a": 5.919, "c": 5.881}, "sites": [["Pd", "2a", 0, 0, 0], ["Cu", "4c", 0, 0.5, 0], ["Al", "8f", 0.25, 0.25, 0.25]], "relaxed_in": "r²SCAN", "before_relaxation": {"source": "a calculated one from the Alexandria database", "space_group": "I4/mmm", "cell": {"a": 5.963, "c": 5.958}, "sites": [["Pd", "2a", 0, 0, 0], ["Cu", "4c", 0, 0.5, 0], ["Al", "8f", 0.25, 0.25, 0.25]]}}, "values": {"formation_energy_eV_per_atom": -0.354, "energy_above_hull_meV_per_atom": 84, "cohesive_energy_eV_per_atom": 4.1, "band_gap_eV": 0.0, "states_at_fermi_level_per_eV_per_atom": 0.2, "unenhanced_sommerfeld_coefficient_mJ_per_K2_per_mol_of_atoms": 0.48, "density_g_per_cm3": 5.5, "volume_Å3_per_atom": 14.72, "magnetic_order": "none", "dimensions_of_bonding": 3, "is_polar": false, "nearest_neighbours_Å": {"Cu–Al": 2.56, "Pd–Al": 2.56}, "neighbours": {"Pd": "8 Al at 2.56 Å and 4 Cu at 2.96 Å [distorted cuboctahedron]", "Cu": "8 Al at 2.56 Å, 2 Cu at 2.94 Å and 2 Pd at 2.96 Å [distorted cuboctahedron]", "Al": "2 Pd at 2.56 Å, 4 Cu at 2.56 Å and 6 Al (2 at 2.94 and 4 at 2.96 Å)"}, "lowest_mixture_of_other_formulas": [{"formula": "PdCuAl3", "space_group": "P3m1", "share_of_atoms": 0.714, "formation_energy_eV_per_atom": -0.518, "structure_is_by_analogy": true}, {"formula": "CuAl", "space_group": "C2/m", "share_of_atoms": 0.286, "formation_energy_eV_per_atom": -0.238, "structure_is_from": "the Materials Project"}], "energy_above_that_mixture_meV_per_atom": 84}, "notes_on_the_results": {"notes": ["No lower state came from starting with parallel spins."]}, "run_times": {"relaxation_and_ground_state": ["The learned potential PET-MAD, first guess at the structure, which DFT may not use (7 atoms): 11 s on 4 vCPUs (AMD EPYC).", "r²SCAN single point, 5 runs (7 atoms): from 7 s (7×7×7 k-mesh, light settings) to 13 s (864 k-points) on 4 vCPUs (Intel Xeon), summing to 49 s.", "r²SCAN relaxation (7 atoms, 8×8×8 k-mesh, 6 steps): 17 s on 4 vCPUs (Intel Xeon).", "r²SCAN single point with band energies (7 atoms, 8×8×8 k-mesh, bands at 216 k-points): 14 s on 4 vCPUs (AMD EPYC).", "Together these used 6.1 vCPU-minutes."]}}